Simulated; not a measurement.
{"formula": "YbMn2O5", "space_group": "Pbam", "property": "magnetic ground state among collinear orders", "method": {"name": "r²SCAN+U (U = 1.7 eV on Mn)", "program": "dft", "known_error": "On oxides and halides with a U in our tests, it told rightly whether a magnet has a net moment or is an antiferromagnet in 158 of 184, missed measured ordered moments by 0.3 μB on average, and gave an order to 10 of 11 that really have none."}, "notes": ["The moments are spins alone, and a site's is that within a sphere whose radius is about 0.4 of its atom's shortest bond.", "A label such as Mn1 counts that element's sites, in the structure's order.", "The values with spin–orbit coupling rest on a further run, with no atom moved and the spins started along c. All the others leave it out.", "r²SCAN binds trivalent Yb too weakly, by about 0.6 eV for each Yb atom beyond its usual error, and divalent YbCl₂ by 0.4, in our tests against measurement. It also puts Yb's filled 4f levels too high, which narrows the gap of a compound of divalent Yb or closes it.", "The ground state's band edges weren't searched for again with spin–orbit coupling, so its gap with that may be too wide. The ground state's two gaps alone don't show whether spin–orbit coupling has inverted the bands."], "caution": "Some of these results are doubtful; see the notes after them.", "values": {"magnetic_order": "antiferromagnetic", "kind_of_order_is_decided_in_this_method": false, "net_moment_μB_per_formula_unit": 0.0, "site_moments_μB": {"Yb": [0.91, -0.91], "Mn1": [2.55, -2.55], "Mn2": [3.25, -3.25], "O4": [0.03, -0.03]}, "with_spin_orbit": {"sizes_of_spin_moments_μB": {"Yb": 0.83, "Mn": {"from": 2.55, "to": 3.25}}}, "without_it_on_the_same_k_points": {"sizes_of_spin_moments_μB": {"Yb": 0.91, "Mn": {"from": 2.55, "to": 3.25}}}, "list_of_orders": [{"order": "Mn opposed to Yb (spins opposed in none of the Mn1–Mn1 pairs at 2.81 Å, none of the Mn2–Mn2 pairs at 2.86 Å, none of the Mn1–Mn1 pairs at 2.88 Å, none of the Mn1–Mn2 pairs at 3.52 Å and all of the Mn2–Yb pairs at 3.28 Å)", "energy_meV_per_magnetic_atom": 0}, {"order": "spins opposed in none of the Mn1–Mn1 pairs at 2.81 Å, half of the Mn2–Mn2 pairs at 2.86 Å, none of the Mn1–Mn1 pairs at 2.88 Å, 3/4 of the Mn1–Mn2 pairs at 3.52 Å and 3/4 of the Mn2–Yb pairs at 3.28 Å", "energy_meV_per_magnetic_atom": 4.1}, {"order": "spins opposed in half of the Mn1–Mn1 pairs at 2.81 Å, none of the Mn2–Mn2 pairs at 2.86 Å, half of the Mn1–Mn1 pairs at 2.88 Å, 1/4 of the Mn1–Mn2 pairs at 3.52 Å and all of the Mn2–Yb pairs at 3.28 Å", "energy_meV_per_magnetic_atom": 4.5}, {"order": "the ground state's order (spins opposed in none of the Mn1–Mn1 pairs at 2.81 Å, none of the Mn2–Mn2 pairs at 2.86 Å, none of the Mn1–Mn1 pairs at 2.88 Å, all of the Mn1–Mn2 pairs at 3.52 Å and all of the Mn2–Yb pairs at 3.28 Å)", "energy_meV_per_magnetic_atom": 4.6}, {"order": "spins opposed in all of the Mn1–Mn1 pairs at 2.81 Å, all of the Mn2–Mn2 pairs at 2.86 Å, none of the Mn1–Mn1 pairs at 2.88 Å, half of the Mn1–Mn2 pairs at 3.52 Å and half of the Mn2–Yb pairs at 3.28 Å", "energy_meV_per_magnetic_atom": 5.0}]}, "structure": {"cell": {"a": 7.184, "b": 8.438, "c": 5.66}, "sites": [["Yb", "4g", 0.1333, 0.3293, 0], ["Mn", "4e", 0, 0, 0.2535], ["Mn", "4h", 0.0879, 0.6515, 0.5], ["O", "4f", 0, 0.5, 0.2686], ["O", "4g", 0.1634, 0.0572, 0], ["O", "4h", 0.1502, 0.0702, 0.5], ["O", "8i", 0.1083, 0.794, 0.2407]], "relaxed_in": "r²SCAN+U (U = 1.7 eV on Mn)", "starting_structure": "a measured one from the Crystallography Open Database"}, "ground_state": {"method": "r²SCAN+U", "program": "dft", "energy_above_hull_meV_per_atom": 0}, "notes_on_the_results": {"notes": ["By their coarse meshes of k-points, the list's energies can be several meV off.", "With no atom moved, an order that alternates from cell to cell lies 62 meV per Yb or Mn atom lower than the order that the search found.", "The magnetic order is undecided, since the lowest states are too close to rank with confidence. One of them has a net moment of 4.5 μB per formula unit, and the values are for another. Mn spins are parallel out to 3.32 Å, and opposed in all of the Mn1–Mn2 pairs at 3.51 Å and in all of the Mn2–Mn2 pairs at 3.96 Å. Yb spins are parallel out to 3.46 Å, and opposed in all of the Yb–Yb pairs at 3.83 Å and in all at 4.54 Å.", "This is the lowest state found from 64 collinear starts. The list's distances and energies, per Yb or Mn atom, are from rougher runs with fewer k-points, on the structure relaxed from parallel spins. With the two compared states relaxed and with the full k-points, this state lies 0.3 meV per Yb or Mn atom below the state that parallel spins led to. The order that is lowest in the list ends 0.3 meV per Yb or Mn atom above this one. Some spins of a parallel start turned over by themselves, so there is no relaxed parallel state to compare with. The list leaves out further states, from +5.0 up.", "The electrons with a U may settle in several states, and this is the lowest that a search found in this cell.", "The ground state's Fermi level lies about 0.2 eV below a gap of about 1.5 eV, with 4 holes between them for every 32 atoms.", "The crystal comes out as a metal with its U, which suits insulators: a U favours moments, and an order of charges or orbitals that would open a gap can be missed."]}}